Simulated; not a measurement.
{"formula": "Y2TiPt3Al4", "space_group": "P-4m2", "property": "optical response and colour of a metal", "method": {"name": "r²SCAN", "program": "dft", "known_error": "In our tests on 21 metals, its reflectance near 633 nm missed the measured one by 4 percentage points in the median, but by 19 to 28 in copper, TiN and AuAl₂, and in an earlier test by 38 in VN."}, "notes": ["The spectrum is that of independent particles, without local fields or spin–orbit coupling. The free electrons' damping isn't calculated, but taken as 0.1 eV. The transitions between bands are smeared by 0.1 eV, and their lifetimes, which would smooth peaks and dips, are left out.", "A reflectance is a flat surface's at normal incidence, and the colour is that of its mirror reflection in daylight. They and ε are means over polarisations. The film is free-standing and has that mean ε, and the sunlight is AM1.5G. The sphere is far smaller than the wavelength, and a value for a range is a mean over photon energy.", "The lowest plasmon is taken as the first energy at which ε₁ rises through zero with an ε₂ under 2, or under 5 if that zero is sharp. The strongest peak of energy loss can lie far higher. Over 8 eV ε₁ often grazes zero, so the plasmon can be many eV wide, and another zero could have counted. Its energy hasn't been tested against measurement."], "values": {"unscreened_plasma_energy_of_free_electrons_eV": 3.98, "least_unscreened_plasma_energy_over_polarisations_eV": 2.83, "polarisation_of_plasmon_and_onset": "across c", "lowest_plasmon_eV": 15.38, "interband_onset_eV": null, "reflectance_percent": {"450 nm": 46, "550 nm": 56, "633 nm": 58, "650 nm": 58}, "permittivity_at_633_nm": {"ε1": -5.5, "ε2": 17}, "interband_ε2": {"0.5 eV": 54, "0.75 eV": 38, "1 eV": 38, "1.25 eV": 36, "1.5 eV": 24, "2 eV": 16, "3 eV": 9.0, "5 eV": 7.3}, "plasmonic_quality_−ε1/ε2_at_633_nm": 0.32, "colour_CIELAB": {"L*": 80, "a*": -1, "b*": 10, "C*": 10}, "sunlight_absorbed_by_an_opaque_piece_percent": 39, "daylight_through_a_10_nm_film_percent": 31, "width_of_hyperbolic_range_eV": 0.0, "absorption_of_a_small_sphere_in_water_um2_per_um3": {"400 to 700 nm": 23, "700 to 1350 nm": 5.3}, "mean_interband_ε2_from_800_to_2500_nm": 37}, "structure": {"cell": {"a": 4.107, "c": 11.056}, "sites": [["Y", "2g", 0, 0.5, 0.2516], ["Ti", "1a", 0, 0, 0], ["Pt", "1b", 0.5, 0.5, 0], ["Pt", "2g", 0, 0.5, 0.6314], ["Al", "1c", 0.5, 0.5, 0.5], ["Al", "1d", 0, 0, 0.5], ["Al", "2g", 0, 0.5, 0.8535]], "relaxed_in": "r²SCAN", "starting_structure": "a calculated one from the Alexandria database"}, "ground_state": {"method": "r²SCAN", "program": "dft", "energy_above_hull_meV_per_atom": 108, "magnetic_order": "none"}, "notes_on_the_results": {"notes": ["The free electrons' plasma energy is 3.98 eV (4.4 across c and 2.8 along c). The plasmon is given for light polarised across c, where the crystal conducts best. That polarisation's ε₁ first rises through zero at 3.48 eV, but with an ε₂ of 7.6 that is too damped to count as a plasmon. The lowest zero that is sharp, or has little loss, is the plasmon at 15.38 eV.", "For light polarised across c, the ε₂ of the transitions between bands is already over 1 at 0.3 eV, the lowest energy that is looked at, so no onset is given. A clear window, in which it stays under 1 just above the plasmon, is looked for only where the plasmon lies under 5 eV.", "At 633 nm, depending on the polarisation, it reflects 56% across c and 63% along c, a contrast of 7 points.", "The absorption of a small sphere of it in water has no strong, clear peak between 0.5 and 5 eV, but rises to 56 μm² per μm³ by 5 eV. The sphere's plasmon needs ε₁ near −3.5 and a small ε₂.", "From 4.43 eV to 5.84 eV, ε₁ is negative for one polarisation and positive for another, and that is the widest of several such stretches. But to count as hyperbolic it has to be larger in size than ε₂ in both, and no such range is 0.05 eV wide. Within that stretch it comes nearest at 4.89 eV, where ε is 2.2 + 6.8i across c and −2.6 + 8.0i along c."]}, "run_times": {"this_property": ["r²SCAN single point with independent-particle optics (10 atoms, 324 k-points, 162-point k-mesh for the optics, 138 bands, k·p interpolation between the k-points): 2.6 min on 4 vCPUs (Intel Xeon)."]}}